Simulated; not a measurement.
{"material": "amorphous Sc₀.₉Hf₀.₁O₁.₅₅ on monolayer MoS₂", "family": "amorphous insulators on monolayer channels", "design": {"channel": "MoS2", "host": "Sc", "guest": "Hf", "share": 0.1, "nitrogen": 0}, "what": "one periodic stack of amorphous Sc₀.₉Hf₀.₁O₁.₅₅ and monolayer MoS₂, with two interfaces", "formula": "Hf5Mo12Sc42H8O77S24", "method": "A stack is periodic, with one perfect trigonal prismatic sheet of 12 formula units between the two faces of a film of the insulator. The film was melted and quenched alone by the learned potential PET-MAD, with every mass set to 25 u, and four hydrogens on each face, which extra anions balance (two H₂O in an oxide). Restraints kept it within 21 Å, the anions apart, and each hydrogen on an anion near its face. That potential, with D3's dispersion, laid the sheet on the film and set the stack's height. Then r²SCAN+rVV10 relaxed its atoms for up to about eight steps at Γ, and r²SCAN at one other k-point lined up the sheet and the film's middle by the potentials at their atoms. The insulator's edges are medians over 6 cells of the glass alone, which PET-MAD quenched and r²SCAN relaxed. They are from PBE0 with 1/ε∞ of exact exchange, in one snapshot of PET-MAD's zero-point and 300 K vibrations. The sheet is cut from the 2H crystal, as r²SCAN+rVV10 relaxes that. Its edges are the free sheet's in HSE06, each moved as spin–orbit coupling moves r²SCAN's. The code is our DFT code, but for the crystal, the spin–orbit shifts and the glass's ε∞, which are VASP's.", "check_against_measurements": {"summary": "This method failed its check, against 20 barriers for holes by photoemission on MoS₂ and WS₂ of one or more layers. A change of insulator was 1.31 eV off (root mean square), where 0.5 was allowed and predicting no change gives 1.28. The values were 1.0 eV off, and the worst, one each of TiO₂ and ZnO, 2.5 eV. Three changes of channel on silica were 0.95 eV off, against 0.57. Six conduction edges by internal photoemission were from 0.4 eV too low to 1.4 eV too high. These figures are from before hydrogen was tethered to the anions in the melt. The channel's gap, which the barrier for electrons subtracts, is unchecked, as are the density, the permittivity and the bonds.", "properties": {}}, "caveats": ["The barriers rest on the dipoles of the film's faces, which the potential and the assumed amount of hydrogen set, and the standard errors leave that out. The potential feels no long-range field, and nothing keeps a film unpolarised. So a stack's barriers are for the film's middle, between faces whose own can differ by 2 eV. An insulator that is grown on a sheet may meet it quite differently, and its screening of the sheet's gap isn't included.", "A stack has a gap if r²SCAN gives it over 0.3 eV at its one k-point. The others are averaged in, and the mean is unsound if they are the majority.", "By our own rule, a cell is partly crystallised if its cations' strongest Bragg peak is over half a perfect crystal's. Glassy ones have 0.15 to 0.4 of it, and some lie between.", "The hybrid's gaps of these glasses can miss those of real films by about 2 eV either way. Silica's is 9.9 eV against a measured 8.9 (Afanas'ev and Stesmans, 2000).", "The quick quench leaves defects in some films, such as molecules of water, or silicon with under four anions."], "this_stack": {"electron_barrier_ev": 3.019, "hole_barrier_ev": 0.74, "r2scan_gap_at_one_k_point_ev": 1.818}, "mean_of_all_stacks": {"electron_barrier_ev": 2.946, "hole_barrier_ev": 0.813, "percent_with_a_gap": 100.0}, "partly_crystallised": false, "strongest_bragg_peak_of_the_cations": 0.211, "closest_pair_across_without_hydrogen": {"atoms": "S–O", "angstrom": 2.75}, "hydrogens_on_no_anion": 0, "oxygens_with_two_or_more_hydrogens": 0, "quench_ps": 14.1, "structure_from_learned_potential": {"lattice_angstrom": [[11.0, 0.0, 0.0], [-5.5, 9.526, 0.0], [0.0, 0.0, 23.5]], "sites_fractional": [["Mo", 0.1628, 0.6751, 0.0568], ["S", 0.83, 0.3426, 0.9912], ["S", 0.8286, 0.3414, 0.1235], ["Mo", 0.3297, 0.0102, 0.0564], ["S", 0.9964, 0.6763, 0.9912], ["S", 0.9974, 0.6768, 0.1239], ["Mo", 0.1602, 0.1732, 0.0578], ["S", 0.8321, 0.8442, 0.9904], ["S", 0.8292, 0.843, 0.1229], ["Mo", 0.3281, 0.5079, 0.0563], ["S", 0.9962, 0.1757, 0.9908], ["S", 0.9946, 0.1754, 0.1235], ["Mo", 0.4972, 0.8433, 0.0557], ["S", 0.1613, 0.5077, 0.9903], ["S", 0.1625, 0.5075, 0.1227], ["Mo", 0.496, 0.3411, 0.0571], ["S", 0.1621, 0.0089, 0.991], ["S", 0.1635, 0.0088, 0.1235], ["Mo", 0.6635, 0.6777, 0.0559], ["S", 0.3252, 0.3378, 0.9921], ["S", 0.3293, 0.3414, 0.1226], ["Mo", 0.8297, 0.0095, 0.0567], ["S", 0.4944, 0.6749, 0.9899], ["S", 0.4964, 0.6771, 0.1218], ["Mo", 0.6621, 0.175, 0.0567], ["S", 0.3291, 0.8427, 0.9902], ["S", 0.3321, 0.8447, 0.1213], ["Mo", 0.8311, 0.5095, 0.0578], ["S", 0.4961, 0.1759, 0.9902], ["S", 0.4962, 0.1756, 0.1231], ["Mo", 0.997, 0.8432, 0.0575], ["S", 0.6657, 0.5097, 0.9921], ["S", 0.6629, 0.5117, 0.1224], ["Mo", 0.9957, 0.3414, 0.057], ["S", 0.6639, 0.0098, 0.9901], ["S", 0.6623, 0.0087, 0.1225], ["O", 0.4732, 0.0932, 0.4169], ["O", 0.8455, 0.778, 0.6488], ["O", 0.5922, 0.7273, 0.4522], ["Sc", 0.3227, 0.3122, 0.5546], ["O", 0.5533, 0.6562, 0.6769], ["Sc", 0.8857, 0.1999, 0.7601], ["O", 0.2383, 0.8168, 0.7771], ["O", 0.6736, 0.2676, 0.4964], ["O", 0.5896, 0.0986, 0.2936], ["Sc", 0.1292, 0.5948, 0.7936], ["O", 0.6318, 0.3841, 0.3458], ["O", 0.4403, 0.4649, 0.7876], ["O", 0.2117, 0.6798, 0.2346], ["O", 0.0005, 0.8839, 0.806], ["O", 0.2328, 0.4326, 0.5917], ["O", 0.3045, 0.4152, 0.6966], ["Sc", 0.5933, 0.309, 0.4245], ["O", 0.3597, 0.7634, 0.4115], ["Sc", 0.3124, 0.0934, 0.4613], ["Sc", 0.8205, 0.1603, 0.5893], ["Hf", 0.9832, 0.4007, 0.3647], ["Sc", 0.0889, 0.7115, 0.2896], ["Sc", 0.1092, 0.2749, 0.6523], ["O", 0.3877, 0.4935, 0.2422], ["Sc", 0.937, 0.8219, 0.4832], ["O", 0.059, 0.6744, 0.6232], ["O", 0.6431, 0.0533, 0.7403], ["Sc", 0.1651, 0.4458, 0.5143], ["O", 0.5335, 0.4581, 0.5644], ["O", 0.4186, 0.8079, 0.6776], ["Sc", 0.1586, 0.7218, 0.4195], ["Sc", 0.9568, 0.1646, 0.4673], ["O", 0.5639, 0.3211, 0.7629], ["O", 0.6679, 0.757, 0.8685], ["O", 0.8021, 0.4515, 0.5914], ["Hf", 0.039, 0.9742, 0.3629], ["O", 0.214, 0.1698, 0.6248], ["O", 0.0422, 0.8861, 0.5607], ["Sc", 0.8336, 0.9153, 0.834], ["O", 0.9613, 0.1049, 0.6035], ["O", 0.9714, 0.626, 0.7377], ["Sc", 0.0222, 0.9777, 0.6271], ["O", 0.9597, 0.9904, 0.4415], ["O", 0.2339, 0.1996, 0.8191], ["Hf", 0.6126, 0.8581, 0.7165], ["O", 0.1651, 0.2444, 0.4977], ["O", 0.9522, 0.5184, 0.4191], ["O", 0.9431, 0.3065, 0.6487], ["O", 0.0324, 0.8696, 0.2822], ["Sc", 0.2171, 0.7924, 0.6862], ["O", 0.1484, 0.5767, 0.3354], ["Sc", 0.4642, 0.2914, 0.8354], ["O", 0.6231, 0.9518, 0.3877], ["Sc", 0.657, 0.7508, 0.6016], ["O", 0.8718, 0.2842, 0.2981], ["O", 0.2194, 0.851, 0.3473], ["O", 0.914, 0.0296, 0.3278], ["Sc", 0.6351, 0.0634, 0.4628], ["Sc", 0.1672, 0.7895, 0.5475], ["O", 0.1765, 0.5852, 0.6979], ["O", 0.2718, 0.5563, 0.8332], ["O", 0.9608, 0.5585, 0.8449], ["O", 0.6801, 0.6589, 0.3329], ["O", 0.3963, 0.5104, 0.3531], ["O", 0.48, 0.9271, 0.5143], ["O", 0.3612, 0.507, 0.4828], ["Sc", 0.2039, 0.994, 0.7806], ["O", 0.8023, 0.3434, 0.7294], ["Sc", 0.7207, 0.3464, 0.2779], ["Sc", 0.7839, 0.4666, 0.7873], ["O", 0.3856, 0.1622, 0.5481], ["O", 0.304, 0.9074, 0.6096], ["Sc", 0.2864, 0.3548, 0.4157], ["O", 0.2212, 0.1398, 0.3895], ["Sc", 0.4451, 0.9555, 0.7861], ["Sc", 0.4326, 0.925, 0.3544], ["Sc", 0.8052, 0.5939, 0.3703], ["Sc", 0.3452, 0.5939, 0.6518], ["O", 0.9564, 0.332, 0.5235], ["Sc", 0.5974, 0.3065, 0.5743], ["Sc", 0.7747, 0.0901, 0.3349], ["O", 0.9649, 0.6553, 0.5133], ["O", 0.7883, 0.8742, 0.7492], ["Sc", 0.5784, 0.5556, 0.4889], ["Sc", 0.6056, 0.2062, 0.7032], ["O", 0.8269, 0.2079, 0.4082], ["Sc", 0.3427, 0.0992, 0.6372], ["O", 0.6695, 0.3656, 0.8621], ["Sc", 0.5225, 0.4592, 0.7121], ["O", 0.1023, 0.3543, 0.4148], ["Sc", 0.4225, 0.7288, 0.4881], ["O", 0.0533, 0.1885, 0.7295], ["O", 0.5117, 0.2985, 0.6549], ["O", 0.7183, 0.5166, 0.449], ["O", 0.4678, 0.7854, 0.3046], ["Sc", 0.5366, 0.4798, 0.2939], ["Hf", 0.478, 0.6225, 0.8397], ["O", 0.7215, 0.5904, 0.7479], ["O", 0.4382, 0.3251, 0.4553], ["Hf", 0.9026, 0.7705, 0.733], ["Sc", 0.9658, 0.4872, 0.6723], ["Sc", 0.5626, 0.7351, 0.3706], ["Sc", 0.8683, 0.4474, 0.4999], ["O", 0.4657, 0.7151, 0.5767], ["O", 0.0408, 0.3885, 0.781], ["O", 0.5011, 0.7944, 0.7899], ["O", 0.9642, 0.7759, 0.3978], ["O", 0.2038, 0.6464, 0.5038], ["O", 0.8605, 0.1, 0.8312], ["O", 0.6107, 0.4051, 0.2364], ["Sc", 0.3143, 0.6011, 0.2893], ["Sc", 0.8795, 0.6593, 0.589], ["O", 0.389, 0.044, 0.7161], ["Sc", 0.2104, 0.3625, 0.7752], ["O", 0.8948, 0.5428, 0.305], ["O", 0.3881, 0.074, 0.8305], ["O", 0.6149, 0.1406, 0.616], ["O", 0.1861, 0.8883, 0.4695], ["O", 0.4706, 0.4569, 0.8902], ["O", 0.7584, 0.7182, 0.5365], ["O", 0.6845, 0.9346, 0.6326], ["O", 0.1092, 0.9203, 0.6977], ["Sc", 0.4987, 0.9216, 0.5993], ["O", 0.7772, 0.0595, 0.5128], ["H", 0.2542, 0.7328, 0.2004], ["H", 0.9649, 0.8696, 0.2562], ["H", 0.3787, 0.4656, 0.2029], ["H", 0.5653, 0.0534, 0.2568], ["H", 0.9525, 0.5143, 0.8811], ["H", 0.1708, 0.1666, 0.8512], ["H", 0.5395, 0.4901, 0.9201], ["H", 0.7067, 0.3895, 0.9]]}, "structure_after_r2scan": {"lattice_angstrom": [[11.0, 0.0, 0.0], [-5.5, 9.526, 0.0], [0.0, 0.0, 23.5]], "sites_fractional": [["Mo", 0.147, 0.692, 0.0554], ["S", 0.8144, 0.3609, 0.9902], ["S", 0.8132, 0.3575, 0.123], ["Mo", 0.3139, 0.0271, 0.0547], ["S", 0.9797, 0.692, 0.9898], ["S", 0.983, 0.6937, 0.1235], ["Mo", 0.1448, 0.1907, 0.0562], ["S", 0.8159, 0.8609, 0.989], ["S", 0.813, 0.8594, 0.1221], ["Mo", 0.313, 0.5254, 0.0545], ["S", 0.9804, 0.1923, 0.9889], ["S", 0.979, 0.1918, 0.1226], ["Mo", 0.4807, 0.8594, 0.0539], ["S", 0.1458, 0.5251, 0.9883], ["S", 0.1472, 0.5244, 0.1212], ["Mo", 0.4808, 0.3597, 0.0557], ["S", 0.1453, 0.0253, 0.9889], ["S", 0.1478, 0.0254, 0.1223], ["Mo", 0.6476, 0.6941, 0.0548], ["S", 0.3103, 0.3554, 0.9899], ["S", 0.3129, 0.3587, 0.1211], ["Mo", 0.8137, 0.0264, 0.0554], ["S", 0.4799, 0.6913, 0.9875], ["S", 0.4798, 0.6935, 0.1207], ["Mo", 0.6462, 0.1925, 0.0554], ["S", 0.3125, 0.8591, 0.9881], ["S", 0.3157, 0.8611, 0.1202], ["Mo", 0.8152, 0.5269, 0.0577], ["S", 0.4805, 0.1942, 0.9884], ["S", 0.4798, 0.1927, 0.1219], ["Mo", 0.9806, 0.859, 0.0563], ["S", 0.6519, 0.5275, 0.9913], ["S", 0.6464, 0.5284, 0.1224], ["Mo", 0.9804, 0.3584, 0.0556], ["S", 0.6481, 0.0274, 0.9882], ["S", 0.6454, 0.0248, 0.1214], ["O", 0.477, 0.0884, 0.4171], ["O", 0.848, 0.7717, 0.6492], ["O", 0.5971, 0.7223, 0.4525], ["Sc", 0.3271, 0.3092, 0.5548], ["O", 0.5566, 0.6512, 0.6775], ["Sc", 0.8899, 0.1942, 0.7599], ["O", 0.2403, 0.8112, 0.7778], ["O", 0.6777, 0.2624, 0.496], ["O", 0.5956, 0.0969, 0.2941], ["Sc", 0.1304, 0.5891, 0.7946], ["O", 0.6374, 0.3807, 0.3452], ["O", 0.4422, 0.4586, 0.788], ["O", 0.2229, 0.6814, 0.2344], ["O", 0.0022, 0.8774, 0.807], ["O", 0.2366, 0.4283, 0.5922], ["O", 0.3085, 0.41, 0.6967], ["Sc", 0.5969, 0.3041, 0.424], ["O", 0.3651, 0.7592, 0.4118], ["Sc", 0.3162, 0.09, 0.4621], ["Sc", 0.8244, 0.1545, 0.59], ["Hf", 0.9879, 0.3968, 0.3645], ["Sc", 0.0956, 0.7064, 0.2904], ["Sc", 0.1133, 0.2695, 0.6524], ["O", 0.4019, 0.4982, 0.2416], ["Sc", 0.9409, 0.8176, 0.4843], ["O", 0.0619, 0.6694, 0.6243], ["O", 0.6474, 0.0483, 0.741], ["Sc", 0.1698, 0.4423, 0.5146], ["O", 0.5383, 0.4533, 0.565], ["O", 0.4221, 0.8037, 0.679], ["Sc", 0.1632, 0.7173, 0.4207], ["Sc", 0.9629, 0.1622, 0.467], ["O", 0.5652, 0.3148, 0.763], ["O", 0.6693, 0.7477, 0.8701], ["O", 0.8067, 0.4451, 0.5906], ["Hf", 0.044, 0.9699, 0.3642], ["O", 0.2176, 0.165, 0.6249], ["O", 0.045, 0.8799, 0.5617], ["Sc", 0.8356, 0.9075, 0.8343], ["O", 0.9642, 0.0988, 0.6044], ["O", 0.9728, 0.6193, 0.739], ["Sc", 0.0254, 0.9717, 0.6281], ["O", 0.9666, 0.9868, 0.4421], ["O", 0.236, 0.1939, 0.8196], ["Hf", 0.6162, 0.8534, 0.7166], ["O", 0.1702, 0.2411, 0.4975], ["O", 0.9597, 0.5162, 0.4192], ["O", 0.946, 0.2995, 0.6503], ["O", 0.033, 0.8596, 0.2837], ["Sc", 0.2207, 0.7877, 0.6865], ["O", 0.1548, 0.5726, 0.3353], ["Sc", 0.4638, 0.286, 0.8353], ["O", 0.6298, 0.9491, 0.3881], ["Sc", 0.6611, 0.7455, 0.6021], ["O", 0.879, 0.2802, 0.297], ["O", 0.2247, 0.8473, 0.3476], ["O", 0.9194, 0.0251, 0.3284], ["Sc", 0.6404, 0.0605, 0.463], ["Sc", 0.171, 0.785, 0.5481], ["O", 0.1797, 0.5805, 0.6986], ["O", 0.2741, 0.5519, 0.8348], ["O", 0.9597, 0.5455, 0.8463], ["O", 0.6885, 0.6563, 0.3332], ["O", 0.4042, 0.5094, 0.3531], ["O", 0.4863, 0.9227, 0.5147], ["O", 0.3662, 0.5018, 0.4838], ["Sc", 0.2061, 0.987, 0.7814], ["O", 0.8045, 0.3375, 0.7302], ["Sc", 0.7276, 0.3425, 0.2783], ["Sc", 0.7845, 0.4606, 0.7878], ["O", 0.3895, 0.158, 0.5481], ["O", 0.3077, 0.9023, 0.6102], ["Sc", 0.2919, 0.3519, 0.4153], ["O", 0.2258, 0.1369, 0.3898], ["Sc", 0.4478, 0.9499, 0.7862], ["Sc", 0.4375, 0.9223, 0.3556], ["Sc", 0.8124, 0.5894, 0.3714], ["Sc", 0.3487, 0.5889, 0.6523], ["O", 0.9615, 0.3274, 0.5232], ["Sc", 0.6013, 0.3008, 0.5744], ["Sc", 0.7805, 0.0866, 0.3344], ["O", 0.9692, 0.6508, 0.5137], ["O", 0.7907, 0.8679, 0.7499], ["Sc", 0.5831, 0.5499, 0.4888], ["Sc", 0.6086, 0.1999, 0.7037], ["O", 0.8322, 0.2063, 0.4075], ["Sc", 0.3465, 0.0949, 0.6373], ["O", 0.6684, 0.3661, 0.8631], ["Sc", 0.5251, 0.4536, 0.7121], ["O", 0.1082, 0.3514, 0.4143], ["Sc", 0.4274, 0.724, 0.4885], ["O", 0.0581, 0.1823, 0.7299], ["O", 0.515, 0.2929, 0.6551], ["O", 0.724, 0.5107, 0.4493], ["O", 0.475, 0.7839, 0.3051], ["Sc", 0.5464, 0.4788, 0.2938], ["Hf", 0.4791, 0.617, 0.8393], ["O", 0.7226, 0.5854, 0.7491], ["O", 0.4432, 0.3219, 0.4555], ["Hf", 0.9047, 0.7642, 0.7335], ["Sc", 0.9694, 0.4815, 0.6733], ["Sc", 0.5713, 0.7342, 0.3709], ["Sc", 0.8726, 0.4427, 0.4995], ["O", 0.4693, 0.7102, 0.5774], ["O", 0.045, 0.3838, 0.7803], ["O", 0.5049, 0.7894, 0.7905], ["O", 0.9696, 0.7713, 0.3993], ["O", 0.2081, 0.6424, 0.5038], ["O", 0.8685, 0.0948, 0.8317], ["O", 0.6227, 0.4064, 0.2355], ["Sc", 0.3226, 0.5987, 0.2905], ["Sc", 0.8827, 0.6528, 0.5891], ["O", 0.3916, 0.0373, 0.7166], ["Sc", 0.2131, 0.3564, 0.7749], ["O", 0.9016, 0.5365, 0.3059], ["O", 0.3913, 0.0693, 0.8309], ["O", 0.6177, 0.135, 0.6168], ["O", 0.1908, 0.8847, 0.4705], ["O", 0.4672, 0.4499, 0.8921], ["O", 0.7619, 0.7125, 0.5367], ["O", 0.6881, 0.9299, 0.633], ["O", 0.1118, 0.9139, 0.6989], ["Sc", 0.5022, 0.9164, 0.5998], ["O", 0.7837, 0.0569, 0.5125], ["H", 0.2768, 0.7492, 0.2053], ["H", 0.9572, 0.8527, 0.2608], ["H", 0.3899, 0.4677, 0.2026], ["H", 0.5687, 0.0495, 0.2577], ["H", 0.9491, 0.4899, 0.8796], ["H", 0.163, 0.156, 0.8482], ["H", 0.5553, 0.4907, 0.9124], ["H", 0.7119, 0.3916, 0.8999]]}, "definitions": "The barrier for holes is the channel's valence edge less the insulator's, and that for electrons is the insulator's conduction edge less the channel's. By our own rule, the glass's valence edge passes over one filled level for every 20 anions, which in oxides usually puts it 0.2 to 0.7 eV under the highest, and with nitrogen can put it further. Its conduction edge passes over up to as many empty levels that are spread over fewer than ten atoms.", "run_times": ["r²SCAN and HSE06 on the channel in our DFT code, 2 runs (3 to 12 atoms): 8 to 30 s each on 16 vCPUs (AMD EPYC, Intel Xeon).", "melt, quench and vibrations of the glass with PET-MAD, 6 runs (102 atoms): 848 to 882 s each on 4 vCPUs (Intel Xeon).", "r²SCAN relaxation of the glass in our DFT code, 6 runs (102 atoms): 96 to 300 s each on 16 vCPUs (AMD EPYC, Intel Xeon).", "levels of the glass in our DFT code, once with HSE06 and twice with dielectric-dependent PBE0, 6 runs (102 atoms): 408 to 604 s each on 16 vCPUs (AMD EPYC, Intel Xeon).", "melt and quench of the film with PET-MAD, 16 runs (132 atoms): 2,021 to 2,594 s each on 4 vCPUs (AMD EPYC).", "relaxation of the sheet on the film with PET-MAD and D3, 16 runs (168 atoms): 514 to 681 s each on 4 vCPUs (AMD EPYC).", "r²SCAN+rVV10 relaxation of the stack in our DFT code, 16 runs (168 atoms): 72 to 140 s each on 16 vCPUs (AMD EPYC, Intel Xeon)."]}